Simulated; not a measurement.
{"formula": "Y2Ta2GeSi", "space_group": "P4mm", "property": "magnetic moments under pressure", "method": {"name": "r²SCAN, from cells of slightly less and more volume with the shape and atoms relaxed, at 0 K", "program": "dft", "known_error": "In our tests of r²SCAN on three strongly magnetic metals, the net moment's fall with pressure was within 12% of the measured one in two of them, but three times too small in YFe₂, and in 29 crystals whose d ln m/d ln V was 1 or more, another meta-GGA found no magnetic order in half, and typically differed by a factor of two in the rest."}, "notes": ["The values leave out spin–orbit coupling.", "The remaining notes are on the crystal's structure and ground state.", "r²SCAN can give a metal moments that are too large, or that the real one lacks, and can choose the wrong order."], "structure": {"cell": {"a": 3.997, "c": 7.853}, "sites": [["Y", "1a", 0, 0, 0], ["Y", "1b", 0.5, 0.5, 0.2952], ["Ta", "2c", 0.5, 0, 0.6521], ["Ge", "1a", 0, 0, 0.4083], ["Si", "1b", 0.5, 0.5, 0.8848]], "relaxed_in": "r²SCAN", "starting_structure": "a calculated one from the Open Quantum Materials Database"}, "values": {"log_moment_slope_with_log_volume": 0.35, "hydrostatic_bulk_modulus_GPa": 112}, "ground_state": {"method": "r²SCAN", "program": "dft", "energy_above_hull_meV_per_atom": 45, "magnetic_order": "ferromagnetic"}, "notes_on_the_results": {"notes": ["With 2% less and more volume (steps of 0.02 in ln V), and the shape and atoms relaxed, in the same magnetic order, the pressure changes by +2.34 and −2.13 GPa, which is a bulk modulus of 112 GPa. Each 1% of volume changes a by 0.29% and c by 0.42%.", "The integral of the spin density's size, which is 0.25 μB per atom, changes by −0.88% when squeezed and by +0.52% when stretched, so d ln m/d ln V is 0.35. The net moment changes by −0.012 and +0.006 μB per formula unit."]}, "run_times": {"this_property": ["r²SCAN relaxation in a fixed cell, 5 runs (6 atoms, 810 k-points, spin-polarised): from 13 s (3 steps) to 34 s (4 steps) on 16 vCPUs, summing to 2.1 min."]}}